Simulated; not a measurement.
{"formula": "Zr2Pt2InSb", "space_group": "I-42d", "property": "electric field gradients and quadrupole couplings", "method": {"name": "r²SCAN", "program": "dft", "known_error": "In our tests on 74 crystals, 83 quadrupole couplings of various elements lay typically 10% from the measured ones, and within 25% four times in five, though small ones can be far off."}, "notes": ["The gradients are for atoms at rest. Vzz is the tensor's principal value of largest size. A coupling is the size of eQVzz/h, for the isotope's tabulated quadrupole moment Q (Stone, IAEA, INDC(NDS)-0833, 2021).", "Spin–orbit coupling is left out, which can move the gradients at and beside Pt, In and Sb. In our tests it moved some heavy elements' by next to nothing, and Bi's in Bi₂Se₃ by over half.", "The remaining notes are on the crystal's structure and ground state.", "In an intermetallic compound, boride, carbide or silicide of a transition metal, the gap in r²SCAN can be too wide as well as too narrow.", "With spin–orbit coupling a gap in r²SCAN is usually too narrow, so it needn't be nearer the real one than the gap without."], "caution": "Some of these results are doubtful; see the notes after them.", "structure": {"cell": {"a": 6.374, "c": 12.792}, "sites": [["Zr", "8c", 0, 0, 0.2454], ["Pt", "8d", 0.2548, 0.25, 0.125], ["In", "4a", 0, 0, 0], ["Sb", "4b", 0, 0, 0.5]], "relaxed_in": "r²SCAN", "starting_structure": "a calculated one from the Open Quantum Materials Database"}, "values": {"sites": {"Zr": {"Vzz_1e21_V_per_m2": -2.76, "asymmetry": 0.91, "isotope": "91Zr", "quadrupole_coupling_size_MHz": 11.8, "highest_NQR_line_MHz": 3.15}, "Pt": {"Vzz_1e21_V_per_m2": null}, "In": {"Vzz_1e21_V_per_m2": -0.6, "asymmetry": 0.0, "isotope": "115In", "quadrupole_coupling_size_MHz": 11.2, "highest_NQR_line_MHz": 1.86}, "Sb": {"Vzz_1e21_V_per_m2": 1.86, "asymmetry": 0.0, "Vzz_axis": "along c", "isotope": "121Sb", "quadrupole_coupling_size_MHz": 24.4, "highest_NQR_line_MHz": 7.33}}}, "ground_state": {"method": "r²SCAN", "program": "dft", "energy_above_hull_meV_per_atom": 0, "magnetic_order": "none"}, "notes_on_the_results": {"notes": ["In 10²¹ V/m², Vzz comes out as −12.9 (asymmetry 0.87) at Pt. That isn't given as a value, since it's what is left of large parts that cancel, on which our codes have disagreed.", "By Löwdin's projections, Sb's p orbital along the axis of Vzz holds 1.23 electrons, and the two across it 1.23 each on average. These counts move charge from anions to cations, so they compare only between sites with like neighbours, and to about 0.03 electron. In our tests an imbalance of under 0.2 electron followed the gradient poorly.", "Where the asymmetry is near 1, Vzz's sign and axis say little."]}, "run_times": {"this_property": ["r²SCAN single point with electric field gradients (12 atoms, 147 k-points): 16 s on 4 vCPUs (AMD EPYC).", "r²SCAN single point (12 atoms, 147 k-points): 21 s on 4 vCPUs (AMD EPYC).", "Together these used 2.5 vCPU-minutes."]}}